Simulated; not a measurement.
{"formula": "Sm3CuSiS7", "space_group": "P6_3", "property": "Bader charges", "method": {"name": "r²SCAN, with Bader's analysis of the density", "program": "our DFT code", "known_error": "In our tests on ten compounds of lanthanides with 4f in the core, our DFT code's charge on the lanthanide was 0.03 to 0.08 e higher than VASP's, and no other element's differed by more."}, "notes": ["Sites are numbered by element in the order of the structure's list, and are given only where an element's atoms differ by 0.05 e or more.", "A Bader charge is not an oxidation state: in a salt it's usually smaller, and in an alloy it also counts how the atoms share the space.", "Our own script averages the atoms' charges, and gives any maximum of the density on a bond between two like atoms of a non-metal or metalloid to those atoms.", "The remaining notes are on the crystal's structure and ground state.", "Sm is calculated as trivalent, with its 4f electrons held in the core, so their moment and levels are left out. Its PAW file is pslibrary's, regenerated with an added f projector that was set by agreement with VASP.", "Sm's empty 4f level may really lie below the conduction band, and narrow the gap.", "r²SCAN puts Cu's and Ag's filled d levels too high, so such a compound's gap is typically 0.6 to 1.1 eV too narrow, and can close."], "structure": {"cell": {"a": 10.063, "c": 5.738}, "sites": [["Sm", "6c", 0.1257, 0.357, 0], ["Cu", "2a", 0, 0, 0.47], ["Si", "2b", "1/3", "2/3", 0.5881], ["S", "2b", "1/3", "2/3", 0.2222], ["S", "6c", 0.0892, 0.253, 0.4813], ["S", "6c", 0.1106, 0.5866, 0.7327]], "relaxed_in": "r²SCAN", "starting_structure": "a calculated one from the Materials Project"}, "values": {"mean_charges_e": {"Sm": 1.97, "Cu": 0.39, "Si": 2.72, "S": -1.29}, "charges_of_unlike_sites_e": {"S1": -1.39, "S2": -1.19, "S3": -1.35}, "mean_basin_volumes_Å3": {"Sm": 17.5, "Cu": 12.8, "Si": 5.3, "S": 25.8}}, "ground_state": {"method": "r²SCAN", "program": "our DFT code", "energy_above_hull_meV_per_atom": 0, "magnetic_order_without_4f_moments": "none"}, "run_times": {"this_property": ["Our DFT code, r²SCAN single point with Bader charges (24 atoms, 112 k-points): 20 s on 16 vCPUs (AMD EPYC)."]}}